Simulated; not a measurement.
{"formula": "GaAlN2", "space_group": "I-42d", "property": "point defect", "of": {"defect": "N vacancy"}, "method": {"name": "r²SCAN supercell at one k-point, searched from several starting structures in PBEsol, corrected for its size, and set against HSE06's band edges", "program": "VASP 6.6.1, with our DFT code for the band edges and the permittivity, and pydefect 0.10.1 for the correction", "known_error": "Seven anion vacancies' levels were 0.6 eV from measured ones on average; formation energies were 0.5 eV off for Schottky and Frenkel pairs, nearly all in halides, and a like calculation of neutral oxygen vacancies was 0.8 eV off."}, "notes": ["The remaining notes are on the crystal's structure and ground state.", "The gap in r²SCAN is typically 20 to 30% too narrow, by our tests."], "caution": "Some of these results are doubtful; see the notes after them.", "values": {"host_band_gap_eV": 4.23, "stable_charges": [3, 2, 1, 0, -1], "transition_levels": [{"charges": "+3/+2", "above_valence_band_eV": 0.51, "below_conduction_band_eV": 3.72}, {"charges": "+2/+1", "above_valence_band_eV": 0.69, "below_conduction_band_eV": 3.54}, {"charges": "+1/0", "above_valence_band_eV": 3.48, "below_conduction_band_eV": 0.75}, {"charges": "0/-1", "above_valence_band_eV": 3.92, "below_conduction_band_eV": 0.31}], "formation_energy_with_fermi_level_at_valence_band_top_eV": {"+3": -0.86, "+2": -0.35, "+1": 0.35, "0": 3.82, "-1": 7.74, "-2": 12.58}, "formation_energy_with_fermi_level_in_mid_gap_eV": 2.46, "growth_for_these_energies": {"favours_the_defect": "most", "chemical_potentials_from_elements_at_0_K_eV": {"N": -1.31}, "in_equilibrium_with": ["the phases into which the crystal would decompose, in its place", "elemental Ga", "solid AlN from the Materials Project"]}, "opposite_growth": {"chemical_potentials_from_elements_at_0_K_eV": {"N": -1.03}, "in_equilibrium_with": ["the phases into which the crystal would decompose, in its place", "N₂ gas at 1000 K and 1 bar"], "adds_to_formation_energy_eV": 0.28}, "unpaired_electrons": {"+3": 0, "+2": 1, "+1": 0, "0": 1, "-1": 0}, "capture_of_a_carrier": {"charge_before": 0, "captures": "hole", "zero_phonon_line_eV": 3.48, "relaxation_energy_eV": 0.73, "mean_phonon_energy_meV": 59, "huang_rhys_factor": 12.4, "classical_barrier_to_nonradiative_capture_eV": 2.56, "emission_peak_if_radiative_eV": 2.74, "emission_width_at_300_K_eV": 0.54}}, "structure": {"cell": {"a": 4.432, "c": 8.871}, "sites": [["Ga", "4a", 0, 0, 0], ["Al", "4b", 0, 0, 0.5], ["N", "8d", 0.2626, 0.25, 0.125]], "relaxed_in": "r²SCAN", "starting_structure": "a calculated one from the Alexandria database"}, "ground_state": {"method": "r²SCAN", "program": "our DFT code", "energy_above_hull_meV_per_atom": 14, "magnetic_order": "none"}, "notes_on_the_results": {"notes": ["Charges from +3 to −3 were calculated, in a supercell of 80 atoms whose images lie 9.9 Å apart. There, at one mean-value k-point, away from Γ, VASP relaxed 20 defect structures with PBEsol, and then, with r²SCAN, the best at each charge that the defect held. A relaxation stops, often at its first step in the second functional, once it is predicted to gain under 4 meV more in the first or 8 meV in the second, and that gain is counted. One that runs out of steps may have up to 50 meV left. The size correction (after Kumagai and Oba) uses a static permittivity of 8.9.", "Aligned by the mean electrostatic potential, HSE06's valence-band top lies 0.62 eV below r²SCAN's, and its conduction-band bottom 0.17 eV above r²SCAN's, whose gap is 3.43 eV with the supercell's settings. Unless it is said below, a deep level stays put while those edges move, so its depth changes by that edge's shift.", "At a charge of +3, its 2 nearest Al (at first 1.89 Å away) move about 0.45 Å outwards, and its 2 nearest Ga (at first 1.95 Å away) move about 0.4 Å outwards. At a charge of +2, with one unpaired electron and 46% of the atoms' spin on two Ga and four N, its 2 nearest Al (at first 1.89 Å away) move about 0.25 Å outwards, and its 2 nearest Ga (at first 1.95 Å away) move about 0.2 Å outwards. At a charge of +1, its 2 nearest Al (at first 1.89 Å away) move about 0.1 Å outwards, and its 2 nearest Ga (at first 1.95 Å away) move by under 0.05 Å on average. At a charge of 0, with one unpaired electron and 66% of the atoms' spin on two Ga and two N, its 2 nearest Al (at first 1.89 Å away) move by under 0.05 Å on average, and its 2 nearest Ga (at first 1.95 Å away) move about 0.05 Å inwards. At a charge of −1, its 2 nearest Al (at first 1.89 Å away) move about 0.05 Å inwards, and its 2 nearest Ga (at first 1.95 Å away) move about 0.1 Å inwards.", "These energies put the crystal 14 meV per atom above its competing phases of other formulas, which is within the functional's error, so it is taken as level with them, which narrows the chemical potentials' range or fixes them.", "At a charge of 0 the defect can capture a hole from the valence-band top, which frees 3.48 eV. The atoms then move, by 2.2 amu^½ Å in mass-weighted distance, and give 0.73 eV to phonons, so the emission peaks at 2.74 eV. Of that relaxation, 0.19 eV is the correction for the cell's size, mostly for the ions' polarisation beyond it. The motion and its forces are only those within the cell. By the forces that set off that motion, the phonons' mean energy is 59 meV, and so the Huang–Rhys factor is 12. That makes the band 0.49 eV wide at half its height in the cold, and 0.54 eV at 300 K. The two states' parabolas cross 2.6 eV up, which is the classical barrier to capture without light. Any error in HSE06's gap passes into these energies. Stiff modes rule the phonons' mean energy, so the Huang–Rhys factor is a lower bound. In our tests in GaN, this method's emission peaks were 0.15 to 0.9 eV too low.", "With the Fermi level at the valence-band top, the formation energy is 17.88 eV at a charge of −3. By these runs that charge is never stable, and in a larger cell the defect may not keep it.", "N₂ is taken as no richer than at 1000 K and 1 bar, and all else is at 0 K. With the Fermi level less than 0.29 eV above the valence-band top its energy is below zero, so it would form until it had pushed the Fermi level back.", "The size correction reaches 1.7 eV, so the energy at a charge of +3 is less sure. The level (+3/+2) lies inside r²SCAN's own valence band, and would leave the gap if it moved with that edge to HSE06's. The charge +2 is stable by only 0.09 eV, which is within this method's error, so it may not be stable at all. HSE06 often makes so wide a gap too narrow, by a few tenths of an eV or, in the widest, by over 2 eV, so levels may lie further from one edge or both than is given, and one just inside the true gap may be missed. The edges' error also passes into the formation energies of charged states, and of those with a shallow or localised carrier.", "The remaining notes are on the crystal's structure and ground state.", "Another structure of this formula, one from the Materials Project in space group P3m1, lies 6 meV per atom below the crystal."]}, "run_times": {"this_property": ["Our DFT code, r²SCAN single point (8 atoms, 5×5×5 k-mesh): 5 s on 4 vCPUs (AMD EPYC).", "Our DFT code, HSE06 single point with band energies (8 atoms, 75 k-points, bands at 1 k-point): 14 s on 16 vCPUs (AMD EPYC).", "Our DFT code, r²SCAN single point with band energies (8 atoms, 245 k-points, bands at 4 k-points): 5 s on 4 vCPUs (AMD EPYC).", "Our DFT code, r²SCAN DFPT Γ-point phonons, permittivity and Born charges with their ground state (8 atoms, 5×5×5 k-mesh, further k-points of its own for the field's response): 22 s on 4 vCPUs (AMD EPYC).", "pydefect, finite-size charge corrections, 25 runs: 2 to 4 s each on 4 vCPUs, summing to 62 s.", "Its runs, timed or not, include those on the perfect crystal, and any on an element, but not those behind its hull of competing phases."]}}